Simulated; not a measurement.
{"formula": "Sr2LaPaBi4", "space_group": "P2/m", "property": "relaxed structure and formation energy", "method": {"name": "r²SCAN+rVV10", "program": "dft", "known_error": "On compounds of Pa to Cm in our tests, with or without rVV10, it missed over 50 measured formation enthalpies by 0.07 to 0.08 eV per atom and 147 volumes by 2.2% on average. Its competing phases and elements may have used any of our builds. Put on one zero, their energies agreed within 0.13 meV per atom in nine of ten, but about one magnetic run in fifty ended in another state."}, "notes": ["A learned potential took the relaxation's first steps, and DFT finished it. No distortion of lower symmetry was looked for, except any that an order of spins or orbitals brings, so the crystal may be unstable against one.", "The values with spin–orbit coupling rest on a further run, with no atom moved. All the others leave it out. With Pa to Cm we haven't tested the coupling's effect on the formation energy against measurement, and it can differ much between functionals and between programs.", "The hull is built from a list of measured and predicted phases of these elements, in the same method. Most of those were relaxed by a learned potential and then loosely by DFT, which in a few left the potential's cell as it was.", "In our tests the cohesive energies of Th to Cm missed by up to 1 eV per atom.", "Without spin–orbit coupling, which lowers free atoms of Tl, Pb, Bi and Po, the cohesive energy is too high.", "A label such as Sr1 counts that element's sites, in the structure's order.", "Our list of phases has no other structure of this formula, so none was compared.", "Few compounds of Pa have been made, so a missing competing phase is likelier than usual.", "Protactinium has no stable isotope, so this crystal is radioactive.", "Its two gaps alone don't show whether spin–orbit coupling has inverted the bands.", "Without spin–orbit coupling, the gap in r²SCAN+rVV10 of a compound of Pb, Bi or Po can be far wider than the real one, as it is in PbTe and Bi₂Te₃.", "With spin–orbit coupling a gap in r²SCAN+rVV10 is usually too narrow, unless the bands are inverted, so it needn't be nearer the real one than the gap without."], "caution": "Some of these results are doubtful; see the notes after them.", "structure": {"cell": {"a": 8.076, "b": 4.673, "c": 8.121, "beta": 109.23}, "sites": [["Sr", "1a", 0, 0, 0], ["Sr", "1e", 0.5, 0.5, 0], ["La", "1f", 0, 0.5, 0.5], ["Pa", "1g", 0.5, 0, 0.5], ["Bi", "2m", 0.2588, 0, 0.7305], ["Bi", "2n", 0.271, 0.5, 0.2752]], "relaxed_in": "r²SCAN+rVV10", "before_relaxation": {"source": "a calculated one from the Alexandria database", "space_group": "P2/m", "cell": {"a": 8.149, "b": 4.712, "c": 8.191, "beta": 109.2}, "sites": [["Sr", "1a", 0, 0, 0], ["Sr", "1e", 0.5, 0.5, 0], ["La", "1f", 0, 0.5, 0.5], ["Pa", "1g", 0.5, 0, 0.5], ["Bi", "2m", 0.2582, 0, 0.7289], ["Bi", "2n", 0.2714, 0.5, 0.2766]]}}, "values": {"formation_energy_eV_per_atom": -0.947, "energy_above_hull_meV_per_atom": 14, "cohesive_energy_eV_per_atom": 4.09, "band_gap_eV": 0.45, "gap_is_direct": false, "least_direct_gap_eV": 0.48, "density_g_per_cm3": 7.93, "volume_Å3_per_atom": 36.17, "magnetic_order": "none", "formation_energy_with_spin_orbit_eV_per_atom": -0.961, "band_gap_with_spin_orbit_eV": 0.12, "least_direct_gap_with_spin_orbit_eV": 0.18, "dimensions_of_bonding": 3, "is_polar": false, "nearest_neighbours_Å": {"Pa–Bi": 3.11, "La–Bi": 3.28, "Sr–Bi": 3.34}, "neighbours": {"Sr1": "6 Bi (4 at 3.47 and 2 at 3.49 Å) [octahedron, angles 85 to 95°]", "Sr2": "6 Bi (2 at 3.34 and 4 at 3.35 Å) [octahedron, angles 84 to 96°]", "La": "6 Bi at 3.28 Å [octahedron, angles 84 to 96°]", "Pa": "6 Bi (2 at 3.11 and 4 at 3.16 Å) [octahedron, angles 85 to 95°]", "Bi1": "1 Pa at 3.11 Å, 2 La at 3.28 Å and 3 Sr (2 at 3.35 and 1 at 3.49 Å)", "Bi2": "2 Pa at 3.16 Å, 1 La at 3.28 Å and 3 Sr (1 at 3.34 and 2 at 3.47 Å)"}, "lowest_mixture_of_other_formulas": [{"formula": "Sr2PaBi3", "space_group": "Fddd", "share_of_atoms": 0.75, "formation_energy_eV_per_atom": -0.846, "structure_is_from": "Alexandria"}, {"formula": "LaBi", "space_group": "Fm-3m", "share_of_atoms": 0.25, "formation_energy_eV_per_atom": -1.305, "structure_is_from": "the Materials Project"}], "energy_above_that_mixture_meV_per_atom": 14}, "notes_on_the_results": {"notes": ["With a gap as narrow as this crystal's, r²SCAN+rVV10 can put the wrong valley lowest, as it does in Ge.", "The formation energy is relative to fcc Sr (ferromagnetic in r²SCAN+rVV10, unlike the real metal; the moments lower that metal by about 8 meV per Sr atom), double hcp La, tetragonal Pa and rhombohedral Bi.", "No moments survive from a start with parallel spins.", "The band gap is indirect, from the zone-boundary point k = (0.5, 0, −0.5) to Γ. The least direct gap lies at the zone-boundary point k = (0.5, 0, −0.5). Here k is in the reciprocal axes of the conventional cell."]}, "run_times": {"relaxation_and_ground_state": ["The learned potential PET-MAD, first guess at the structure, which DFT may not use (8 atoms): 11 s on 4 vCPUs (AMD EPYC).", "r²SCAN+rVV10 single point, 3 runs (8 atoms): from 11 s (48 k-points) to 24 s (128 k-points) on 4 vCPUs (Intel Xeon), summing to 51 s.", "r²SCAN+rVV10 relaxation, 2 runs (8 atoms): 9 s (60 k-points, 6 steps) and 13 s (128 k-points, 3 steps) on 16 vCPUs (Intel Xeon).", "r²SCAN+rVV10 single point with band energies (8 atoms, 80 k-points, bands at 137 k-points): 14 s on 16 vCPUs (Intel Xeon).", "r²SCAN+rVV10 single point with band energies (8 atoms, 80 k-points, bands at 10 k-points): 19 s on 4 vCPUs (Intel Xeon).", "r²SCAN+rVV10+SOC single point with band energies, 2 runs (8 atoms, 48 k-points): 11 s (bands at 12 k-points) and 26 s (with a search for the band edges over many further k-points) on 16 vCPUs (Intel Xeon).", "Together these used 25 vCPU-minutes."]}}